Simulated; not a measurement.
{"formula": "Li2AgPdF6", "space_group": "P1", "property": "refractive index and optical absorption", "method": {"name": "r²SCAN by independent particles, moved to HSE06's gap, without excitons, local fields, phonons or spin–orbit coupling", "program": "dft", "known_error": "We have no test on magnets, and in our tests on 54 other crystals with direct gaps over 1.2 eV, it missed the refractive index measured below the gap by 3% on average."}, "notes": ["The onsets share the error of HSE06's gap. In our one test on a magnet of a 4d or 5d metal HSE06's gap was about 2 eV wider than the measured one, and in 44 magnetic insulators of 3d metals it missed by 0.7 eV on average.", "The remaining notes are on the crystal's structure and ground state.", "r²SCAN can choose the wrong magnetic order, or give one to a crystal that really has none."], "caution": "Some of these results are doubtful; see the notes after them.", "values": {"refractive_index_at_long_wavelengths": 1.86, "electronic_permittivity": 3.47, "refractive_index_at_589_nm": 2.17, "refractive_index_at_589_nm_by_polarisation": {"nearly perpendicular to the bc plane": 2.0, "at 42° from b": 2.14, "at 42° from c": 2.36}, "birefringence_at_long_wavelengths": 0.181, "birefringence_at_589_nm": 0.357, "abbe_number": null, "onset_of_direct_absorption_at_1_per_μm_eV": 2.38, "onset_above_band_gap_eV": 0.1, "onset_of_direct_absorption_at_10_per_μm_eV": 2.5, "direct_absorption_at_589_nm_per_μm": 0, "efficiency_of_an_ideal_solar_cell_0.5_μm_thick_by_direct_absorption_percent": 14.0}, "structure": {"cell": {"a": 5.215, "b": 5.359, "c": 5.6, "alpha": 90.45, "beta": 65.09, "gamma": 62.92}, "sites": [["Li", "1a", 0, 0, 0], ["Li", "1a", 0.0119, 0.4227, 0.4681], ["Ag", "1a", 0.4573, 0.2436, 0.8289], ["Pd", "1a", 0.4427, 0.747, 0.359], ["F", "1a", 0.2476, 0.5363, 0.5814], ["F", "1a", 0.2642, 0.7035, 0.1232], ["F", "1a", 0.6043, 0.9868, 0.1481], ["F", "1a", 0.6081, 0.7782, 0.6086], ["F", "1a", 0.9325, 0.3371, 0.1776], ["F", "1a", 1.0006, 0.1394, 0.663]], "relaxed_in": "r²SCAN", "starting_structure": "a calculated one from the Alexandria database"}, "ground_state": {"method": "r²SCAN", "program": "dft", "energy_above_hull_meV_per_atom": 47, "magnetic_order": "antiferromagnetic", "kind_of_order_is_decided_in_this_method": false}, "notes_on_the_results": {"notes": ["Every transition is moved up by 1.35 eV, which makes the least direct gap 2.38 eV, as in HSE06. The band gap in HSE06 is 2.28 eV, and without phonons nothing is absorbed between the two.", "The transition across r²SCAN's least direct gap is forbidden or nearly so: its Kane energy 2|p|²/m is under 0.01 eV. No transition at that point up to 3.0 eV higher has a mean Kane energy of 1 eV.", "The polarisations' onsets lie close together: their spread, from where one reaches 1 per μm to where all do, is 0.04 eV.", "Up to 9 eV, the mean ε₂, smoothed by 0.1 eV, has peaks of 6.1 at 2.7 eV, 2.4 at 3.3 eV, 0.80 at 4.1 eV and 2.9 at 7.3 eV.", "The mean index rises by 0.8604 from 656 to 486 nm, for an Abbe number of 1.4, which doesn't count, since the crystal absorbs at or near those wavelengths.", "Sunlight (AM1.5G) offers 9.3 mA/cm² above the band gap of 2.28 eV, of which a film 500 nm thick on a mirror, with no reflection at its front, absorbs 7.7 by direct transitions. With only the radiative loss of a perfect absorber with that gap, a film's efficiency would be 14.0%. That is as uncertain as the absorption near the edge.", "The shift exceeds the gap that it corrects, so the strength of the absorption near the edge is uncertain. Where that absorption is strong, the index is uncertain too, even at long wavelengths. In a magnet one shift for all transitions is crude, and those within an ion's own shell, which colour many such crystals, are missing.", "The remaining notes are on the crystal's structure and ground state.", "The magnetic order is undecided, since the lowest states are too close to rank with confidence.", "The gap depends on the order: in r²SCAN and on the same k-points, another state, with a net moment of 1.0 μB per formula unit, has a gap that is 0.06 eV narrower.", "Without a U, the gap in r²SCAN of a compound with moments on an open d shell can be several times too narrow."]}, "run_times": {"this_property": ["HSE06 single point with band energies (20 atoms, 36 k-points, bands at 7 k-points, spin-polarised): 85 s on 16 vCPUs (Intel Xeon).", "r²SCAN single point with independent-particle optics (20 atoms, 168 k-points, 151 bands, k·p interpolation between the k-points, spin-polarised): 2.5 min on 16 vCPUs (Intel Xeon).", "r²SCAN single point with independent-particle optics (20 atoms, 168 k-points, 1 k-point for the optics, 36 empty bands, spin-polarised): 3.2 min on 16 vCPUs (Intel Xeon).", "Together these used 1.9 vCPU-hours."]}}